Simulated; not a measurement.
{"formula": "MgNi2Pd8", "space_group": "P-1", "property": "orbital make-up of the electronic states", "method": {"name": "r²SCAN, with Löwdin's projections of the states", "program": "our DFT code", "known_error": "In our tests on 61 crystals, our DFT code and VASP agreed within 0.05 eV on a centre and 1 point on a share nine times in ten, but another choice of orbitals often changes a share by 10 to 60% of itself, and typically moves a centre by 0.1 eV, or by 0.3 for an early metal's d and 0.7 for a metal's p."}, "notes": ["Our DFT code projects the states on free atoms' orbitals, made orthogonal by Löwdin's method, and our own script averages over energy, so counts and shares are approximate.", "A shell's centre is the mean energy of the middle 80% of its filled states, over all its element's atoms, and its marks are the means around their 10% and 90% points. Its count includes its share of the bonds, so a formally empty shell has one too.", "Energies are from the Fermi level, and states are counted down to −12 eV. A shell may have gaps between its marks, so its centre is a mean and needn't be a level. Weight in a distant band can pull a mark far out, and the centre too.", "Densities of states are of both spins, and are converged to about 5%, except beside narrow peaks and in dips. Those at the Fermi level are averaged over about 0.1 eV, so beside a steep edge they take in its tail.", "The rest of the states lies in shells that aren't named, such as most elements' outer s, or in no orbital, as between the atoms. Most metals' empty p shells aren't projected on, so their neighbours' counts and shares take in part of that weight.", "The remaining notes are on the crystal's structure and ground state.", "r²SCAN can give a metal moments that are too large, or that the real one lacks, and can choose the wrong order."], "values": {"filled_shells": {"Ni 3d": {"electrons_per_atom": 8.6, "centre_eV": -2.23, "lower_mark_eV": -4.2, "upper_mark_eV": -0.7}, "Pd 4d": {"electrons_per_atom": 9.4, "centre_eV": -2.67, "lower_mark_eV": -4.6, "upper_mark_eV": -0.7}}, "states_at_the_fermi_level_per_eV_per_atom": 0.7, "mean_states_per_eV_per_atom_in_ranges_from_the_fermi_level": {"−1.5 to 0 eV": 1.61, "−0.3 to 0 eV": 0.93, "0 to 0.3 eV": 0.7, "0 to 1.5 eV": 0.45}, "shares_at_the_fermi_level_percent": {"Pd 4d": 61, "Ni 3d": 23, "the rest": 15}, "states_at_the_fermi_level_per_eV_per_atom_of_its_element": {"Ni 3d": 0.9, "Pd 4d": 0.59}}, "structure": {"cell": {"a": 4.745, "b": 4.749, "c": 7.211, "alpha": 82.4, "beta": 88.93, "gamma": 80.09}, "sites": [["Mg", "1a", 0, 0, 0], ["Ni", "2i", 0.2791, 0.3615, 0.5487], ["Pd", "2i", 0.0841, 0.4409, 0.1949], ["Pd", "2i", 0.1821, 0.8807, 0.3744], ["Pd", "2i", 0.3735, 0.8324, 0.7223], ["Pd", "2i", 0.4535, 0.2806, 0.9065]], "relaxed_in": "r²SCAN", "starting_structure": "a calculated one from the Alexandria database"}, "ground_state": {"method": "r²SCAN", "program": "our DFT code", "energy_above_hull_meV_per_atom": 39, "magnetic_order": "ferromagnetic"}, "notes_on_the_results": {"notes": ["Within 1.5 eV of the Fermi level the density of states, per eV and atom and averaged over about 0.1 eV, is highest (2.01) at the lower end of that range. Within 1.5 eV of the Fermi level it is lowest (0.26) at +1.35 eV."]}, "run_times": {"this_property": ["Our DFT code, r²SCAN single point with density of states (11 atoms, 320 k-points, 1,764-point k-mesh for the density of states, spin-polarised): 2.3 min on 16 vCPUs (AMD EPYC)."]}}